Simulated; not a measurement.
{"formula": "FePd2Cu", "space_group": "I4/mmm", "property": "relaxed structure and formation energy", "method": {"name": "r²SCAN", "program": "dft", "known_error": "On magnetic metals in our tests, it missed measured formation enthalpies by 0.08 eV per atom and volumes by 2% on average. Its competing phases and elements may have used any of our builds. Put on one zero, their energies agreed within 0.13 meV per atom in nine of ten, but about one magnetic run in fifty ended in another state."}, "notes": ["A learned potential took the relaxation's first steps, and DFT finished it. No distortion of lower symmetry was looked for, except any that an order of spins or orbitals brings, so the crystal may be unstable against one.", "The hull is built from a list of measured and predicted phases of these elements, in the same method. Most of those were relaxed by a learned potential and then loosely by DFT, which in a few left the potential's cell as it was.", "In our tests the cohesive energies of 22 transition metals missed by 0.4 eV per atom on average, and a compound carries its elements' errors in proportion.", "The states at the Fermi level are averaged over about 0.1 eV.", "The formation energy is relative to ferromagnetic bcc Fe, fcc Pd (ferromagnetic in r²SCAN, unlike the real metal; the moments lower that metal by about 10 meV per Pd atom) and fcc Cu.", "r²SCAN puts the magnetic metals Cr, Fe and Co too low in energy beside many of their compounds, so one that has been made can seem unstable, most of all where that element is among its competing phases. In our tests, the formation energies of CoSb, Co₂P, Zr₂Co, HfCo₂, FeGe, FeSi and Cr₃Si lay about 0.1 to 0.2 eV per atom above measured ones, but those of Pt's alloys with Cr or Fe (CrPt₃, FePt, FePt₃ and Fe₃Pt) lay about as far below.", "r²SCAN can give a metal moments that are too large, or that the real one lacks, and can choose the wrong order."], "structure": {"cell": {"a": 3.945, "c": 6.937}, "sites": [["Fe", "2a", 0, 0, 0], ["Pd", "4d", 0, 0.5, 0.25], ["Cu", "2b", 0, 0, 0.5]], "relaxed_in": "r²SCAN", "before_relaxation": {"source": "a calculated one from the Alexandria database", "space_group": "Fm-3m", "cell": {"a": 6.066}, "sites": [["Fe", "4a", 0, 0, 0], ["Pd", "8c", 0.25, 0.25, 0.25], ["Cu", "4b", 0.5, 0.5, 0.5]]}}, "values": {"formation_energy_eV_per_atom": -0.167, "energy_above_hull_meV_per_atom": 0, "cohesive_energy_eV_per_atom": 4.36, "band_gap_eV": 0.0, "states_at_fermi_level_per_eV_per_atom": 0.4, "unenhanced_sommerfeld_coefficient_mJ_per_K2_per_mol_of_atoms": 0.94, "density_g_per_cm3": 10.22, "volume_Å3_per_atom": 13.5, "magnetic_order": "ferromagnetic", "kind_of_order_is_decided_in_this_method": true, "net_moment_μB_per_formula_unit": 3.96, "dimensions_of_bonding": 3, "is_polar": false, "nearest_neighbours_Å": {"Fe–Pd": 2.63, "Pd–Cu": 2.63}, "neighbours": {"Fe": "8 Pd at 2.63 Å and 4 Cu at 2.79 Å [cuboctahedron]", "Pd": "4 Fe at 2.63 Å, 4 Cu at 2.63 Å and 4 Pd at 2.79 Å [cuboctahedron]", "Cu": "8 Pd at 2.63 Å and 4 Fe at 2.79 Å [cuboctahedron]"}, "shortest_distances_of_other_pairs_Å": {"Fe–Fe": 3.95, "Cu–Cu": 3.95}, "lowest_mixture_of_other_formulas": [{"formula": "FePd4Cu3", "space_group": "P4/mmm", "share_of_atoms": 0.667, "formation_energy_eV_per_atom": -0.161, "structure_is_from": "Alexandria"}, {"formula": "FePd2", "space_group": "I4/mmm", "share_of_atoms": 0.2, "formation_energy_eV_per_atom": -0.161, "structure_is_from": "Alexandria"}, {"formula": "Fe3Pd", "space_group": "P4/nmm", "share_of_atoms": 0.133, "formation_energy_eV_per_atom": -0.07, "structure_is_from": "our own calculations"}], "energy_above_that_mixture_meV_per_atom": -18}, "notes_on_the_results": {"notes": ["The crystal's relaxation began in space group Fm-3m with 4 atoms in the primitive cell, and didn't keep that symmetry.", "Another structure of this formula, one built by analogy with a form of MnPd₂Cu, in space group Fm-3m, lies 23 meV per atom above the crystal.", "The relaxed crystal is itself among the listed phases, one built by analogy with a form of FePt₂Cu."]}, "run_times": {"relaxation_and_ground_state": ["The learned potential PET-OMat, first guess at the structure, which DFT may not use (4 atoms): 9 s on 4 vCPUs (AMD EPYC).", "r²SCAN single point, 10 runs: from 5 s (4 atoms, 6×6×6 k-mesh, spin-polarised) to 36 s (8 atoms, 810 k-points, spin-polarised) on 4 vCPUs (Intel Xeon), summing to 2.8 min.", "r²SCAN single point, 2 runs (16 atoms, 256 k-points, spin-polarised, light settings): 6 to 17 s each on 16 vCPUs.", "r²SCAN relaxation (4 atoms, 9×9×9 k-mesh, spin-polarised, 4 steps): 9 s on 4 vCPUs (Intel Xeon).", "r²SCAN relaxation, 5 runs (spin-polarised): from 9 s (8 atoms, 384 k-points, 5 steps) to 16 s (8 atoms, 810 k-points, 5 steps) on 16 vCPUs, summing to 60 s.", "r²SCAN single point with band energies (4 atoms, 3,888 k-points, bands at 336 k-points, spin-polarised): 14 s on 16 vCPUs (Intel Xeon).", "Together these used 38 vCPU-minutes."]}}